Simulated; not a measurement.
{"formula": "Cu2ScGaO4", "space_group": "P-3m1", "property": "point defect", "of": {"defect": "Si on Ga's site"}, "method": {"name": "r²SCAN supercell at one k-point, searched from several starting structures in PBEsol, corrected for its size, and set against HSE06's band edges", "program": "VASP 6.6.1, with our DFT code for the band edges and the permittivity, and pydefect 0.10.1 for the correction"}, "notes": ["Charges from +1 to −1 were calculated, in a supercell of 96 atoms whose images lie 10.7 Å apart. There, at one mean-value k-point, away from Γ, VASP relaxed eleven defect structures with PBEsol, and then, with r²SCAN, the best at each charge that the defect held. A relaxation stops, often at its first step in the second functional, once it is predicted to gain under 4 meV more in the first or 8 meV in the second, and that gain is counted. One that runs out of steps may have up to 50 meV left. The size correction (after Kumagai and Oba) uses a static permittivity of 7.4 to 13.1 by axis.", "O₂ is taken as no richer than at 1000 K and 1 bar, and all else is at 0 K.", "The remaining notes are on the crystal's structure and ground state.", "r²SCAN binds monovalent Cu in oxides too weakly against divalent Cu and the metal, by about 0.1 eV for each Cu atom in our test against measurement. So it makes Cu₂O unstable against CuO and Cu, though the real one is stable.", "r²SCAN puts Cu's and Ag's filled d levels too high, so such a compound's gap is typically 0.8 to 1.5 eV too narrow, and can close."], "caution": "Some of these results are doubtful; see the notes after them.", "values": {"host_band_gap_eV": 2.52, "stable_charges": [1, 0], "transition_levels": [{"charges": "+1/0", "above_valence_band_eV": 2.46, "below_conduction_band_eV": 0.06, "kind": "shallow donor"}], "formation_energy_with_fermi_level_at_valence_band_top_eV": {"+1": 1.11, "0": 3.57}, "formation_energy_with_fermi_level_in_mid_gap_eV": 2.37, "growth_for_these_energies": {"favours_the_defect": "most", "chemical_potentials_from_elements_at_0_K_eV": {"Si": -6.2, "Ga": -2.95}, "in_equilibrium_with": ["the phases into which the crystal would decompose, in its place", "elemental Cu", "solid Sc₂O₃ from the Materials Project", "solid CuGaO₂ from the Materials Project", "solid Sc₂Si₂O₇ from the Materials Project"]}}, "structure": {"cell": {"a": 3.092, "c": 11.411}, "sites": [["Cu", "2d", "1/3", "2/3", 0.2538], ["Sc", "1a", 0, 0, 0], ["Ga", "1b", 0, 0, 0.5], ["O", "2d", "1/3", "2/3", 0.0937], ["O", "2d", "1/3", "2/3", 0.4154]], "relaxed_in": "r²SCAN", "starting_structure": "a calculated one from the Open Quantum Materials Database"}, "ground_state": {"method": "r²SCAN", "program": "our DFT code", "energy_above_hull_meV_per_atom": 38, "magnetic_order": "none"}, "notes_on_the_results": {"notes": ["Aligned by the mean electrostatic potential, HSE06's valence-band top lies 0.76 eV below r²SCAN's, and its conduction-band bottom 0.35 eV above r²SCAN's, whose gap is 1.41 eV with the supercell's settings. Unless it is said below, a deep level stays put while those edges move, so its depth changes by that edge's shift.", "The level (+1/0) is shallow: no deeper state of its electron was found by a search that began in PBEsol, and a hydrogen-like model with a calculated band mass of 0.5 free-electron masses binds it by roughly 0.058 eV.", "At a charge of +1, it has 6 O at 1.85 Å, where Ga had 6 O at 2.03 Å.", "These energies put the crystal 38 meV per atom above its competing phases of other formulas, so it is taken as level with them, which narrows the chemical potentials' range or fixes them.", "At a charge of −1 the extra electrons spread widely from each of the search's usual starting structures that settled in PBEsol, whose conduction band lies too low. So four distorted starting structures were relaxed again at a k-point where that band lies 0.72 eV higher. The lowest structure that kept those electrons localised was relaxed in r²SCAN at the usual k-point, and kept them there too.", "With the Fermi level at the valence-band top, the formation energy is 7.03 eV at a charge of −1. By these runs that charge is never stable, and in a larger cell the defect may not keep it.", "Only the nearest neighbours are listed, so longer bonds may be left out. HSE06 often makes so wide a gap too narrow, by a few tenths of an eV or, in the widest, by over 2 eV, so levels may lie further from one edge or both than is given, and one just inside the true gap may be missed. The edges' error also passes into the formation energies of charged states, and of those with a shallow or localised carrier."], "on_the_method": {"known_error": "Twenty donors' levels were 0.15 eV from measured ones on average, but the seven deeper than 0.1 eV were 0.4 off and the worst 1.4; formation energies were 0.5 eV off for Schottky and Frenkel pairs, nearly all in halides, and a like calculation of neutral oxygen vacancies was 0.8 eV off."}}, "run_times": {"this_property": ["Our DFT code, r²SCAN single point (8 atoms, 144 k-points): 5 s on 4 vCPUs (AMD EPYC).", "Our DFT code, HSE06 single point with band energies (8 atoms, 225 k-points, bands at 3 k-points): 69 s on 16 vCPUs (AMD EPYC).", "Our DFT code, r²SCAN single point with band energies (8 atoms, 225 k-points, bands at 4 k-points): 9 s on 4 vCPUs (AMD EPYC).", "Our DFT code, r²SCAN DFPT Γ-point phonons, permittivity and Born charges with their ground state (8 atoms, 225 k-points, further k-points of its own for the field's response): 17 s on 16 vCPUs (AMD EPYC).", "pydefect, finite-size charge corrections, 11 runs: 2 to 3 s each on 4 vCPUs, summing to 24 s.", "Its runs, timed or not, include those on the perfect crystal, and any on an element, but not those behind its hull of competing phases."]}}